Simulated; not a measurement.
{"formula": "RbY5Po8", "space_group": "C2/m", "property": "orbital make-up of the electronic states", "method": {"name": "r²SCAN+rVV10, with Löwdin's projections of the states", "program": "our DFT code", "known_error": "In our tests on 61 crystals, our DFT code and VASP agreed within 0.05 eV on a centre and 1 point on a share nine times in ten, but another choice of orbitals often changes a share by 10 to 60% of itself, and typically moves a centre by 0.1 eV, or by 0.3 for an early metal's d and 0.7 for a metal's p."}, "notes": ["Our DFT code projects the states on free atoms' orbitals, made orthogonal by Löwdin's method, and our own script averages over energy, so counts and shares are approximate.", "A shell's centre is the mean energy of the middle 80% of its filled states, over all its element's atoms, and its marks are the means around their 10% and 90% points. Its count includes its share of the bonds, so a formally empty shell has one too.", "Energies are from the valence-band top, and states are counted down to −17 eV. A shell may have gaps between its marks, so its centre is a mean and needn't be a level. Weight in a distant band can pull a mark far out, and the centre too.", "The shares of the highest filled and the lowest empty state are means over any states that are degenerate with them. Those within 0.3 eV can differ, since a flatter band nearby can outweigh that state.", "The rest of the states lies in shells that aren't named, such as most elements' outer s, or in no orbital, as between the atoms. Most metals' empty p shells aren't projected on, so their neighbours' counts and shares take in part of that weight.", "The d shell of Y is wide enough to take in part of the neighbours' states, so its weight in the filled states can be too high.", "These states are calculated without spin–orbit coupling, which would split Po 6p and Rb 4p, and could mix or swap the make-up of the band edges.", "The remaining notes are on the crystal's structure and ground state.", "Nearly all the compounds of Po from which the hull is built are copies of like elements' compounds, so a missing competing phase is likelier than usual.", "The ground state's two gaps alone don't show whether spin–orbit coupling has inverted the bands.", "Without spin–orbit coupling, the gap in r²SCAN+rVV10 of a compound of Pb, Bi or Po can be far wider than the real one, as it is in PbTe and Bi₂Te₃.", "With spin–orbit coupling a gap in r²SCAN+rVV10 is usually too narrow, unless the bands are inverted, so it needn't be nearer the real one than the gap without."], "values": {"filled_shells": {"Rb 4p": {"electrons_per_atom": 6.0, "centre_eV": -12.08, "lower_mark_eV": -12.3, "upper_mark_eV": -12.0}, "Y 4d": {"electrons_per_atom": 1.8, "centre_eV": -2.28, "lower_mark_eV": -8.5, "upper_mark_eV": -1.0}, "Po 6p": {"electrons_per_atom": 4.6, "centre_eV": -2.01, "lower_mark_eV": -3.4, "upper_mark_eV": -0.9}}, "shares_within_0.3_eV_of_the_valence_band_top_percent": {"Po 6p": 90, "Y 4d": 8, "the rest": 2}, "shares_within_0.3_eV_of_the_conduction_band_bottom_percent": {"Y 4d": 84, "Po 6p": 8, "the rest": 7}, "shares_of_the_highest_filled_state_percent": {"Po 6p": 98, "Y 4d": 1, "the rest": 1}, "shares_of_the_lowest_empty_state_percent": {"Y 4d": 82, "Po 6p": 6, "the rest": 12}}, "structure": {"cell": {"a": 22.917, "b": 4.461, "c": 10.882, "beta": 103.86}, "sites": [["Rb", "2a", 0, 0, 0], ["Y", "2d", 0, 0.5, 0.5], ["Y", "4i", 0.1542, 0, 0.47], ["Y", "4i", 0.2045, 0, 0.8473], ["Po", "4i", 0.0743, 0, 0.6692], ["Po", "4i", 0.2648, 0, 0.344], ["Po", "4i", 0.3379, 0, -0.0043], ["Po", "4i", 0.4178, 0, 0.6972]], "relaxed_in": "r²SCAN+rVV10", "starting_structure": "a guess, made by putting other elements into another crystal's structure, with its cell estimated from like compounds, by learned potentials and a fit to DFT's volumes"}, "ground_state": {"method": "r²SCAN+rVV10", "program": "our DFT code", "energy_above_hull_meV_per_atom": 18, "magnetic_order": "none"}, "notes_on_the_results": {"notes": ["The highest energy at which Rb 4p holds most of the states is −11.92 eV, and the next band begins 7.80 eV above that."]}, "run_times": {"this_property": ["Our DFT code, r²SCAN+rVV10 single point with density of states (14 atoms, 147 k-points, 1,014-point k-mesh for the density of states): 3.2 min on 16 vCPUs (Intel Xeon)."]}}